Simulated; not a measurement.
{"material": "Cu(111) on MoSi-ended Mo₃Si(001) (A15 structure)", "family": "metal films on silicides and a germanide", "design": {"metal": "Cu(111)", "substrate": "Mo3Si(001):MoSi"}, "interface": "Cu(111) on MoSi-ended Mo₃Si(001) (A15 structure)", "metal_structure": "fcc", "model": "A clean film on a clean face, at 0 K. It is strained to a common cell with at least six of its atoms to a layer, and never to a smaller one or a multiple of that, even where the two lattices match, so it usually meets the face at many different sites. The work of adhesion is the work to part them, or twice the metal's surface energy if that is less. The contact angle follows from it by the Young–Dupré equation.", "method": "r²SCAN+rVV10 with PAW at 450 eV, in the DFT code. The learned potential PET-MAD searched for the face's reconstruction and the film's placing, and DFT relaxed the lowest that it found, with the ceramic's lower half held and the film's outer layers rigid. There is no dipole correction. Each material's crystal and surface energy, and an insulator's band edges, were calculated once beforehand, and aren't among this design's timed runs.", "check_against_measurements": {"summary": "No measurement of wetting was found for these crystals, so the values are unchecked. On insulating oxides and halides, the same method's changes were 0.73 J/m² off, against 0.84 for predicting none.", "properties": {}}, "warnings": ["This face's ending names its highest atoms, or an ionic crystal's highest cation, which needn't make up its whole outer plane."], "work_of_adhesion_J_per_m2": 3.55, "work_to_part_J_per_m2": 3.55, "work_to_part_before_sides_relax_J_per_m2": 3.71, "work_to_part_by_PET_MAD_J_per_m2": 3.02, "given_back_as_sides_relax_J_per_m2": {"film": 0.11, "ceramic": 0.05}, "contact_angle_degrees": 24, "metal_surface_energy_J_per_m2": 1.85, "ceramic_surface_energy_mean_of_both_faces_J_per_m2": 3.13, "first_layer_above_highest_ceramic_atom_angstrom": 2.1, "first_layer_to_nearest_ceramic_atom": {"Cu–Mo": {"least_angstrom": 2.57, "mean_angstrom": 2.69, "film_atoms": 17, "film_atoms_near_the_least": 16, "near_means_within_angstrom": 0.35}, "Cu–Si": {"least_angstrom": 2.35, "mean_angstrom": 2.89, "film_atoms": 17, "film_atoms_near_the_least": 9, "near_means_within_angstrom": 0.35}}, "in_the_top_angstrom_of_a_cell_of_the_bare_face": "1 Si and 2 Mo", "area_angstrom2": 95.0, "film_principal_strains": [0.0404, -0.0214], "angle_as_laid_between_film_shortest_in_plane_bond_and_face_shortest_repeat_degrees": 6.3, "k_mesh": [4, 2, 1], "crystals": ["Mo₃Si is indexed in Pm-3n, with a = 4.874 Å, as DFT relaxed it. It started from the Crystallography Open Database's entry 1539541, which PET-MAD relaxed first."], "structure_relaxed_by_PET_MAD": {"cell_angstrom": [[4.874, 4.874, 0.0], [-9.748, 9.748, 0.0], [0.0, 0.0, 27.64]], "elements": ["Mo", "Mo", "Mo", "Mo", "Mo", "Mo", "Mo", "Mo", "Si", "Si", "Si", "Si", "Mo", "Mo", "Mo", "Mo", "Mo", "Mo", "Mo", "Mo", "Mo", "Mo", "Mo", "Mo", "Si", "Si", "Si", "Si", "Mo", "Mo", "Mo", "Mo", "Mo", "Mo", "Mo", "Mo", "Mo", "Mo", "Mo", "Mo", "Si", "Si", "Si", "Si", "Mo", "Mo", "Mo", "Mo", "Mo", "Mo", "Mo", "Mo", "Mo", "Mo", "Mo", "Mo", "Si", "Si", "Si", "Si", "Mo", "Mo", "Mo", "Mo", "Cu", "Cu", "Cu", "Cu", "Cu", "Cu", "Cu", "Cu", "Cu", "Cu", "Cu", "Cu", "Cu", "Cu", "Cu", "Cu", "Cu", "Cu", "Cu", "Cu", "Cu", "Cu", "Cu", "Cu", "Cu", "Cu", "Cu", "Cu", "Cu", "Cu", "Cu", "Cu", "Cu", "Cu", "Cu", "Cu", "Cu", "Cu", "Cu", "Cu", "Cu", "Cu", "Cu", "Cu", "Cu", "Cu", "Cu", "Cu", "Cu", "Cu", "Cu", "Cu", "Cu", "Cu", "Cu", "Cu", "Cu", "Cu", "Cu", "Cu", "Cu", "Cu", "Cu", "Cu", "Cu", "Cu", "Cu", "Cu"], "positions_angstrom": [[-3.663, 4.828, 13.78], [-3.661, 9.718, 13.742], [-8.503, 9.765, 13.762], [1.238, 4.883, 13.804], [-1.233, 4.879, 13.8], [-1.249, 9.726, 13.784], [-6.098, 9.763, 13.741], [3.669, 4.917, 13.762], [2.453, 7.303, 13.785], [-2.494, 7.31, 13.816], [-2.458, 12.188, 13.852], [2.494, 2.438, 13.859], [-0.016, 7.298, 12.854], [-4.9, 7.287, 12.842], [-4.861, 12.2, 12.84], [0.028, 2.46, 12.855], [2.441, 6.092, 11.422], [-2.44, 6.087, 11.43], [-2.438, 10.964, 11.429], [-7.304, 10.972, 11.428], [-2.437, 3.653, 11.423], [-2.443, 8.522, 11.422], [-7.312, 8.527, 11.425], [2.442, 3.658, 11.436], [-4.88, 4.863, 11.437], [-4.875, 9.746, 11.417], [0.006, 0.01, 11.428], [0.002, 4.877, 11.448], [-0.0, 7.305, 10.339], [-4.874, 7.302, 10.335], [-4.872, 12.188, 10.335], [0.004, 2.444, 10.341], [-3.656, 4.874, 9.016], [-3.656, 9.748, 9.016], [-8.53, 9.748, 9.016], [1.218, 4.874, 9.016], [-1.218, 4.874, 9.016], [-1.218, 9.748, 9.016], [-6.093, 9.748, 9.016], [3.656, 4.874, 9.016], [-2.437, 2.437, 9.016], [-2.437, 7.311, 9.016], [-7.311, 7.311, 9.016], [2.437, 2.437, 9.016], [-0.0, 7.311, 7.788], [-4.874, 7.311, 7.788], [-4.874, 12.185, 7.788], [-0.0, 2.437, 7.788], [2.437, 6.087, 6.641], [-2.437, 6.087, 6.641], [-2.437, 10.961, 6.641], [-7.311, 10.961, 6.641], [-2.437, 3.661, 6.641], [-2.437, 8.535, 6.641], [-7.311, 8.535, 6.641], [2.437, 3.661, 6.641], [-0.0, 9.748, 6.46], [-4.874, 9.748, 6.46], [-4.874, 14.622, 6.46], [-0.0, 4.874, 6.46], [0.002, 7.31, 5.5], [-4.873, 7.31, 5.5], [-4.873, 12.185, 5.5], [0.002, 2.436, 5.5], [-0.174, 9.328, 16.111], [3.54, 11.874, 15.84], [2.363, 9.619, 16.128], [-1.694, 11.282, 15.958], [2.134, 13.858, 16.043], [0.874, 11.596, 15.74], [-3.084, 13.315, 15.976], [-4.314, 11.03, 15.925], [-0.468, 13.6, 15.998], [-4.626, 15.346, 16.056], [-5.701, 13.035, 15.837], [-2.062, 15.637, 15.997], [-5.949, 17.376, 15.754], [-7.17, 15.113, 16.092], [-3.453, 17.662, 15.904], [-8.619, 17.071, 15.747], [-4.839, 19.662, 16.138], [0.964, 10.118, 18.096], [-0.204, 7.778, 17.997], [3.535, 10.405, 18.105], [-0.466, 12.103, 17.992], [-1.622, 9.819, 18.079], [2.086, 12.369, 17.989], [-1.913, 14.117, 18.039], [-3.063, 11.825, 18.019], [0.676, 14.41, 18.04], [-3.354, 16.136, 18.049], [-4.518, 13.809, 18.011], [-0.769, 16.421, 18.003], [-4.816, 18.096, 18.014], [-5.932, 15.855, 18.072], [-7.089, 13.529, 18.012], [-7.388, 17.805, 17.989], [-8.507, 15.567, 18.095], [2.152, 10.914, 20.084], [1.006, 8.621, 20.084], [-0.141, 6.327, 20.084], [0.719, 12.921, 20.084], [-0.428, 10.628, 20.084], [-1.575, 8.334, 20.084], [-0.715, 14.928, 20.084], [-1.862, 12.635, 20.084], [-3.008, 10.341, 20.084], [-2.148, 16.935, 20.084], [-3.295, 14.642, 20.084], [-4.442, 12.348, 20.084], [-3.582, 18.942, 20.084], [-4.729, 16.649, 20.084], [-5.876, 14.355, 20.084], [-6.162, 18.656, 20.084], [-7.309, 16.362, 20.084], [-0.332, 9.194, 22.14], [3.395, 11.774, 22.14], [2.248, 9.481, 22.14], [-1.766, 11.201, 22.14], [1.961, 13.782, 22.14], [0.814, 11.488, 22.14], [-3.2, 13.208, 22.14], [-4.346, 10.914, 22.14], [-0.619, 13.495, 22.14], [-4.633, 15.215, 22.14], [-5.78, 12.921, 22.14], [-2.053, 15.502, 22.14], [-6.067, 17.222, 22.14], [-7.214, 14.928, 22.14], [-3.486, 17.509, 22.14], [-8.647, 16.935, 22.14], [-4.92, 19.516, 22.14]]}, "structure_relaxed_by_DFT": {"cell_angstrom": [[4.874, 4.874, 0.0], [-9.748, 9.748, 0.0], [0.0, 0.0, 27.64]], "elements": ["Mo", "Mo", "Mo", "Mo", "Mo", "Mo", "Mo", "Mo", "Si", "Si", "Si", "Si", "Mo", "Mo", "Mo", "Mo", "Mo", "Mo", "Mo", "Mo", "Mo", "Mo", "Mo", "Mo", "Si", "Si", "Si", "Si", "Mo", "Mo", "Mo", "Mo", "Mo", "Mo", "Mo", "Mo", "Mo", "Mo", "Mo", "Mo", "Si", "Si", "Si", "Si", "Mo", "Mo", "Mo", "Mo", "Mo", "Mo", "Mo", "Mo", "Mo", "Mo", "Mo", "Mo", "Si", "Si", "Si", "Si", "Mo", "Mo", "Mo", "Mo", "Cu", "Cu", "Cu", "Cu", "Cu", "Cu", "Cu", "Cu", "Cu", "Cu", "Cu", "Cu", "Cu", "Cu", "Cu", "Cu", "Cu", "Cu", "Cu", "Cu", "Cu", "Cu", "Cu", "Cu", "Cu", "Cu", "Cu", "Cu", "Cu", "Cu", "Cu", "Cu", "Cu", "Cu", "Cu", "Cu", "Cu", "Cu", "Cu", "Cu", "Cu", "Cu", "Cu", "Cu", "Cu", "Cu", "Cu", "Cu", "Cu", "Cu", "Cu", "Cu", "Cu", "Cu", "Cu", "Cu", "Cu", "Cu", "Cu", "Cu", "Cu", "Cu", "Cu", "Cu", "Cu", "Cu", "Cu", "Cu"], "positions_angstrom": [[-3.672, 4.822, 13.758], [-3.672, 9.7, 13.716], [-8.507, 9.77, 13.735], [1.243, 4.901, 13.776], [-1.231, 4.877, 13.776], [-1.254, 9.71, 13.75], [-6.095, 9.765, 13.719], [3.677, 4.943, 13.739], [2.451, 7.319, 13.728], [-2.492, 7.292, 13.771], [-2.463, 12.179, 13.81], [2.492, 2.458, 13.803], [-0.017, 7.297, 12.841], [-4.901, 7.289, 12.837], [-4.865, 12.197, 12.834], [0.026, 2.46, 12.841], [2.441, 6.103, 11.405], [-2.445, 6.091, 11.418], [-2.444, 10.969, 11.418], [-7.308, 10.982, 11.416], [-2.439, 3.65, 11.406], [-2.446, 8.514, 11.408], [-7.311, 8.522, 11.415], [2.444, 3.657, 11.422], [-4.881, 4.867, 11.421], [-4.878, 9.746, 11.399], [0.005, 0.006, 11.41], [0.001, 4.876, 11.433], [-0.005, 7.306, 10.343], [-4.879, 7.301, 10.344], [-4.874, 12.19, 10.343], [0.005, 2.448, 10.344], [-3.656, 4.874, 9.016], [-3.656, 9.748, 9.016], [-8.53, 9.748, 9.016], [1.218, 4.874, 9.016], [-1.218, 4.874, 9.016], [-1.218, 9.748, 9.016], [-6.093, 9.748, 9.016], [3.656, 4.874, 9.016], [-2.437, 2.437, 9.016], [-2.437, 7.311, 9.016], [-7.311, 7.311, 9.016], [2.437, 2.437, 9.016], [-0.0, 7.311, 7.788], [-4.874, 7.311, 7.788], [-4.874, 12.185, 7.788], [-0.0, 2.437, 7.788], [2.437, 6.087, 6.641], [-2.437, 6.087, 6.641], [-2.437, 10.961, 6.641], [-7.311, 10.961, 6.641], [-2.437, 3.661, 6.641], [-2.437, 8.535, 6.641], [-7.311, 8.535, 6.641], [2.437, 3.661, 6.641], [-0.0, 9.748, 6.46], [-4.874, 9.748, 6.46], [-4.874, 14.622, 6.46], [-0.0, 4.874, 6.46], [0.002, 7.31, 5.5], [-4.873, 7.31, 5.5], [-4.873, 12.185, 5.5], [0.002, 2.436, 5.5], [-0.158, 9.31, 16.05], [3.564, 11.868, 15.78], [2.381, 9.593, 16.058], [-1.651, 11.288, 15.893], [2.158, 13.858, 15.991], [0.93, 11.585, 15.745], [-3.043, 13.312, 15.922], [-4.284, 11.035, 15.866], [-0.422, 13.599, 15.942], [-4.617, 15.316, 16.011], [-5.684, 13.023, 15.789], [-2.039, 15.64, 15.947], [-5.958, 17.332, 15.716], [-7.162, 15.066, 16.041], [-3.453, 17.634, 15.846], [-8.581, 17.039, 15.717], [-4.833, 19.632, 16.076], [0.972, 10.128, 18.015], [-0.196, 7.785, 17.944], [3.539, 10.408, 18.025], [-0.462, 12.109, 17.937], [-1.611, 9.824, 18.009], [2.1, 12.379, 17.936], [-1.903, 14.114, 17.97], [-3.049, 11.823, 17.95], [0.687, 14.414, 17.977], [-3.351, 16.128, 17.98], [-4.508, 13.799, 17.952], [-0.761, 16.417, 17.938], [-4.813, 18.09, 17.954], [-5.933, 15.85, 17.999], [-7.089, 13.511, 17.949], [-7.382, 17.81, 17.937], [-8.505, 15.566, 18.014], [2.146, 10.917, 20.003], [0.999, 8.623, 20.003], [-0.148, 6.33, 20.003], [0.712, 12.924, 20.003], [-0.435, 10.63, 20.003], [-1.581, 8.337, 20.003], [-0.721, 14.931, 20.003], [-1.868, 12.637, 20.003], [-3.015, 10.344, 20.003], [-2.155, 16.938, 20.003], [-3.302, 14.644, 20.003], [-4.448, 12.35, 20.003], [-3.588, 18.945, 20.003], [-4.735, 16.651, 20.003], [-5.882, 14.358, 20.003], [-6.169, 18.658, 20.003], [-7.316, 16.364, 20.003], [-0.339, 9.197, 22.059], [3.388, 11.777, 22.059], [2.241, 9.483, 22.059], [-1.773, 11.204, 22.059], [1.955, 13.784, 22.059], [0.808, 11.49, 22.059], [-3.206, 13.211, 22.059], [-4.353, 10.917, 22.059], [-0.626, 13.497, 22.059], [-4.64, 15.218, 22.059], [-5.786, 12.924, 22.059], [-2.059, 15.504, 22.059], [-6.073, 17.225, 22.059], [-7.22, 14.931, 22.059], [-3.493, 17.511, 22.059], [-8.654, 16.938, 22.059], [-4.926, 19.518, 22.059]]}, "run_times": ["search of a film's placings with PET-MAD (132 atoms): 123 s on 16 vCPUs (AMD EPYC).", "r²SCAN+rVV10 relaxation of a slab, 5 runs (64 to 132 atoms): 43 to 415 s each on 16 vCPUs (AMD EPYC)."]}